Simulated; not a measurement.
{"formula": "YNi2Zn9", "space_group": "I4_1/amd", "property": "orbital make-up of the electronic states", "method": {"name": "r²SCAN, with Löwdin's projections of the states", "program": "our DFT code", "known_error": "In our tests on 61 crystals, our DFT code and VASP agreed within 0.05 eV on a centre and 1 point on a share nine times in ten, but another choice of orbitals often changes a share by 10 to 60% of itself, and typically moves a centre by 0.1 eV, or by 0.3 for an early metal's d and 0.7 for a metal's p."}, "notes": ["Our DFT code projects the states on free atoms' orbitals, made orthogonal by Löwdin's method, and our own script averages over energy, so counts and shares are approximate.", "A shell's centre is the mean energy of the middle 80% of its filled states, over all its element's atoms, and its marks are the means around their 10% and 90% points. Its count includes its share of the bonds, so a formally empty shell has one too.", "In our tests against measurement (in arXiv:1505.05245 and arXiv:2007.11150), r²SCAN put the d states of Zn and Cd 1.6 to 3.2 eV too high.", "Energies are from the Fermi level, and states are counted down to −12 eV, or −17 for Y 4d and Zn 3d. A shell may have gaps between its marks, so its centre is a mean and needn't be a level. Weight in a distant band can pull a mark far out, and the centre too.", "Densities of states are of both spins, and are converged to about 5%, except beside narrow peaks and in dips. Those at the Fermi level are averaged over about 0.1 eV, so beside a steep edge they take in its tail.", "The d shell of Y is wide enough to take in part of the neighbours' states, so its weight in the filled states and at the Fermi level can be too high."], "caution": "Some of these results are doubtful; see the notes after them.", "structure": {"origin_choice": 2, "cell": {"a": 10.221, "c": 6.641}, "sites": [["Y", "4a", 0, 0.75, 0.125], ["Ni", "8d", 0, 0, 0.5], ["Zn", "4b", 0, 0.25, 0.375], ["Zn", "32i", 0.1217, 0.0462, 0.1856]], "relaxed_in": "r²SCAN", "starting_structure": "a calculated one from the Alexandria database"}, "values": {"filled_shells": {"Y 4d": {"electrons_per_atom": 2.8, "centre_eV": -2.16, "lower_mark_eV": -6.6, "upper_mark_eV": -0.2}, "Ni 3d": {"electrons_per_atom": 9.1, "centre_eV": -1.67, "lower_mark_eV": -2.9, "upper_mark_eV": -0.7}, "Zn 3d": {"electrons_per_atom": 10.0, "centre_eV": -7.49, "lower_mark_eV": -8.2, "upper_mark_eV": -6.9}}, "states_at_the_fermi_level_per_eV_per_atom": 0.56, "mean_states_per_eV_per_atom_in_ranges_from_the_fermi_level": {"−1.5 to 0 eV": 0.69, "−0.3 to 0 eV": 0.63, "0 to 0.3 eV": 0.39, "0 to 1.5 eV": 0.26}, "shares_at_the_fermi_level_percent": {"Ni 3d": 26, "Y 4d": 18, "Zn 3d": 2, "the rest": 54}, "states_at_the_fermi_level_per_eV_per_atom_of_its_element": {"Y 4d": 1.23, "Ni 3d": 0.88, "Zn 3d": 0.012}}, "ground_state": {"method": "r²SCAN", "program": "our DFT code", "energy_above_hull_meV_per_atom": 25, "magnetic_order": "none"}, "notes_on_the_results": {"notes": ["Within 1.5 eV of the Fermi level the density of states, per eV and atom and averaged over about 0.1 eV, is highest (1.39) at the lower end of that range. Within 1.5 eV of the Fermi level it is lowest (0.19) at +0.85 eV.", "The rest of the states lies in shells that aren't named, such as most elements' outer s, or in no orbital, as between the atoms. At the Fermi level it is so large that the named shells are a poor description. Most metals' empty p shells aren't projected on, so their neighbours' counts and shares take in part of that weight."]}, "run_times": {"this_property": ["Our DFT code, r²SCAN single point with density of states (24 atoms, 7×7×7 k-mesh, 12×12×12 k-mesh for the density of states): 79 s on 16 vCPUs (AMD EPYC)."]}}